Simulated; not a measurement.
{"step": "the O vacancy + H₂ → 2 H on its cations", "site": "a vacancy of O", "place": "1.1 Å into the amorphous Al₂O₃ from interface 1, SnO(001) under amorphous Al₂O₃", "stack": "amorphous Al₂O₃ on SnO(001)", "series": ["the reactions of one O vacancy (at O179, a vacancy of O) in a stack of amorphous Al₂O₃ on SnO(001), by the reagent", "the step the O vacancy + H₂ → 2 H on its cations, at the O vacancy of amorphous Al₂O₃ in a stack of amorphous Al₂O₃ on SnO(001), by its depth at interface 1, SnO(001) under amorphous Al₂O₃"], "model": "The clean cell has 221 atoms and is 10.7 × 10.7 Å in the plane. It repeats 15 Å of SnO and 13 Å of amorphous Al₂O₃, with no vacuum. The periodic stack has 15 Å of SnO(001), at its own lattice, and 13 Å of amorphous Al₂O₃, with two abrupt interfaces and no hydrogen. The glass was melted and quenched between the crystal's faces, with springs to keep the crystal whole, on the learned potential NEP89, and then annealed on the learned potential PET-MAD, while a restraint kept the layers from polarising along the normal. This one was chosen from 8 that r²SCAN+rVV10 relaxed, by their energies, gaps, built-in fields and odd coordinations. r²SCAN+rVV10 aged it by keeping whichever of 350 local disturbances lowered it, and relaxed its atoms and its period. Every Sn keeps its four O neighbours, and the outer ones' lone pairs face the glass. Three of those bond to Al, at 2.65 to 2.96 Å, and no other bond crosses. The disorder of so small a cell leaves a built-in field of about 0.2 V/nm in the SnO, in r²SCAN+rVV10. It is one model of many possible local structures.", "method": "Plane-wave PAW DFT in our DFT code, with waves that fade out about a cutoff of 510 eV and end at 561, the one k-point (¼, ¼, ¼) and 0.01 eV of Gaussian smearing. A model of springs sketched routes for this step, with its possible partners and the sides from which they meet. PET-MAD and another learned potential followed those, and proposed 2 routes. The meta-GGA r²SCAN took a single point at each one's top, and relaxed the ends of each, with all atoms free in a fixed lattice. It ran a climbing-image nudged elastic band of five inner images on 1 of them. The screened hybrid HSE06 then relaxed that route's ends and band again. The values in the double range-separated hybrid HISS are single points on HSE06's structures. The values in the GGA RPBE are single points on r²SCAN's structures. In this stack r²SCAN has rVV10 and HSE06 has D3(BJ), and the others have no dispersion. The periodic images of each stage's fitted dipole are removed by this study's own model of layered dielectrics. Every functional's start, top and end were solved with a search for lower electronic states. This is one step at one site of one model, and another mechanism can be lower. The energies have no vibrations, tunnelling or temperature.", "known_errors": "Against 10 measured activation energies of H₂'s reaction with dangling bonds and of the H's loss, with zero-point terms, HSE06 was 0.35 eV off on average (16% of their size). That missed our marks, but beat predicting no change between like cases. The others' mean misses were: HISS 0.36 eV (17%), r²SCAN 0.39 eV (18%). At the Si and Ge of a channel, its barriers counted from H₂ in the gas were on average 0.33 eV too low (21%), and its energies to free an H atom 0.48 eV too high (18%). Some of the measured barriers count from H₂ dissolved in the oxide, which could move that first error by 0.1 eV (6%) either way. Those are all in Si, SiGe, SiC or SiO₂, and no other material's, passivant's or step's energy was checked. In 162 cases drawn at random, a wider search from another seed found a top over 0.1 eV lower in r²SCAN for 11, by up to 1.05 eV (65% of its barrier). In 124 cases, VASP's r²SCAN barrier on the same structures differed by 0.01 eV on average (0.9%). A site alone was relaxed once from the clean stack's structure, with no search for lower forms. ", "conventions": "The reaction energy is the end's less the start's. Each is this route's own local minimum, with the reactants or the products side by side, and their lowest form can lie well under it. Atoms keep their numbers in the clean stack, but for added ones and the site's own H, which follow those, and z runs across the layers. Each near atom is given in one periodic image, so a bond may cross the cell's edge. An IAO charge is an atom's charge in our DFT code's intrinsic atomic orbitals.", "bonds_in_HSE06": {"broken": ["Al131–Al136", "H222–H223"], "formed": ["Al131–H223", "Al136–H222"]}, "barrier_eV": {"HSE06": 0.71, "HISS": 0.74}, "reverse_barrier_eV": {"HSE06": 1.73, "HISS": 1.93}, "reaction_energy_eV": {"HSE06": -1.02, "HISS": -1.19}, "agreement_of_the_functionals": {"spread_of_the_barrier": "0.10 eV, or 14% of HSE06's barrier", "all_give_the_reaction_energy_one_sign": true}, "paths": {"HSE06": {"distance_along_it_angstrom": [0.0, 1.54, 3.1, 4.54, 5.89, 7.32, 8.43], "uncorrected_energy_eV": [0.0, 0.06, 0.11, 0.08, 0.08, 0.71, -1.02], "lengths_angstrom": {"Al131–Al136": [2.64, 2.64, 2.64, 2.63, 2.63, 2.83, 3.2], "Al131–H223": [4.44, 3.42, 2.67, 2.41, 2.51, 1.87, 1.62], "Al136–H222": [6.99, 5.98, 4.95, 4.09, 3.4, 2.28, 1.58], "H222–H223": [0.75, 0.75, 0.75, 0.76, 0.76, 1.01, 2.15]}}}, "rates": {"about": "Estimates as (kT/h) exp(−barrier/kT), with any zero-point term above, and with no entropy or tunnelling. They are for atoms that already lie as at that end, so the supply of a reactant isn't in them. A barrier under 0.15 eV has none, nor has a path with no top between its ends, or an end that is held or that lies over a dip. The isotope ratio is from the harmonic partition functions of the modes above. An error of 0.1 eV is a factor of 18 at 125 °C, and of 6 at 400 °C.", "forward at 125 °C": {"log10_per_second": {"HSE06": 4.3, "HISS": 3.9}, "spread_in_decades": 1.3, "rate_over_that_with_D_for_every_moving_H": 2.7}, "forward at 400 °C": {"log10_per_second": {"HSE06": 8.1, "HISS": 7.8}, "spread_in_decades": 0.7, "rate_over_that_with_D_for_every_moving_H": 2.3}, "reverse at 125 °C": {"log10_per_second": {"HSE06": -8.1, "HISS": -10.6}, "spread_in_decades": 4.7, "rate_over_that_with_D_for_every_moving_H": 1.9}, "reverse at 400 °C": {"log10_per_second": {"HSE06": 0.7, "HISS": -0.8}, "spread_in_decades": 2.8, "rate_over_that_with_D_for_every_moving_H": 1.6}}, "electrons_in_HSE06": {"gap of SnO, eV": 0.24, "start": {"iao_charges": {"H222": -0.01, "H223": 0.03, "Al136": 0.88, "Al131": 0.96}, "localised orbitals over the valence edge of SnO": [{"eV": -1.41, "spin": "both", "filling": 1.0, "largest_shares": {"Al136": 0.23, "Al131": 0.21, "O189": 0.06, "Sn48": 0.04}}]}, "top": {"iao_charges": {"H222": 0.03, "H223": -0.17, "Al136": 0.86, "Al131": 1.09}, "localised orbitals over the valence edge of SnO": [{"eV": -0.94, "spin": "both", "filling": 1.0, "largest_shares": {"Al136": 0.1, "H223": 0.09, "H222": 0.08, "Al131": 0.03}}, {"eV": -0.84, "spin": "both", "filling": 1.0, "largest_shares": {"Al136": 0.13, "H223": 0.11, "H222": 0.1, "Al131": 0.04}}]}, "end": {"iao_charges": {"H222": -0.23, "H223": -0.27, "Al136": 1.19, "Al131": 1.09}}}, "ends_in_HSE06": {"start": [{"atom": "H222", "bonds_angstrom": {"H223": 0.75}}, {"atom": "H223", "bonds_angstrom": {"H222": 0.75}}, {"atom": "Al136", "bonds_angstrom": {"O199": 1.779, "O178": 1.844, "O215": 1.912, "Al131": 2.641}, "bond_angles_degrees": [84.0, 96.4, 96.5, 99.1, 121.7, 147.8]}, {"atom": "Al131", "bonds_angstrom": {"O209": 1.761, "O189": 1.786, "O216": 1.932, "Al136": 2.641}, "bond_angles_degrees": [77.8, 87.2, 98.3, 110.5, 122.2, 126.7]}], "end": [{"atom": "H222", "bonds_angstrom": {"Al136": 1.577}}, {"atom": "H223", "bonds_angstrom": {"Al131": 1.62}}, {"atom": "Al136", "bonds_angstrom": {"H222": 1.577, "O199": 1.743, "O178": 1.771, "O215": 1.837}, "bond_angles_degrees": [86.9, 101.7, 102.1, 114.5, 116.4, 127.1]}, {"atom": "Al131", "bonds_angstrom": {"H223": 1.62, "O209": 1.754, "O216": 1.876, "O189": 1.888}, "bond_angles_degrees": [82.7, 97.2, 99.7, 106.8, 118.2, 153.4]}]}, "near_atoms_in_HSE06_angstrom": {"start": {"H223": [2.26, 2.94, 0.14], "H222": [2.9, 2.58, 0.03], "Al131": [-0.4, -0.17, 1.86], "O216": [1.47, -0.45, 2.26], "O209": [-0.85, 1.5, 2.17], "Sn48": [-2.44, 0.09, -2.11], "Al136": [-2.18, -2.03, 1.3], "Sn46": [0.39, -2.62, -2.09], "Sn44": [0.23, 2.78, -2.1], "Sn45": [2.9, 0.07, -2.07], "O189": [-1.07, -0.55, 3.47], "Al145": [3.16, 0.37, 2.49], "Al121": [1.37, -1.93, 3.28], "Al130": [-1.99, 2.86, 2.1], "O160": [0.21, -3.15, 2.8], "Al99": [-1.13, 1.16, 4.11], "O199": [-2.58, -3.53, 0.41], "O156": [2.56, 2.13, 3.02], "O215": [-4.02, -1.6, 0.97], "O178": [-2.43, -2.72, 2.99], "O169": [4.72, 0.94, 1.62], "Al142": [-2.59, -1.26, 4.26], "Al114": [-5.01, -0.53, 1.95], "Al139": [2.82, 3.88, 2.7], "O186": [-4.18, -0.4, 3.53], "Al112": [-0.93, -3.66, 4.01], "O200": [1.66, 4.93, 1.99], "Al124": [-4.41, -3.27, 0.22], "Al134": [-2.74, -5.26, 0.88], "O206": [4.51, 3.9, 1.92], "Al135": [-3.65, -3.9, 3.7]}, "top, those over 0.1 Å from the start": {"H223": [0.0, 0.0, 0.0], "H222": [-0.68, -0.68, 0.3], "Al131": [-0.3, -0.06, 1.85], "Sn44": [0.34, 2.83, -2.03]}, "end, those over 0.1 Å from the start": {"H223": [0.18, 0.28, 0.13], "H222": [-1.21, -1.25, 0.71], "Al131": [-0.16, 0.13, 1.7], "O209": [-0.77, 1.69, 2.24], "Al136": [-2.35, -2.17, 1.31], "Sn44": [0.33, 2.84, -2.0], "Sn45": [2.96, 0.12, -2.01], "O189": [-1.18, -0.5, 3.16], "O199": [-2.7, -3.59, 0.38], "Al124": [-4.52, -3.33, 0.19], "Al134": [-2.84, -5.31, 0.86]}}, "run_times": ["r²SCAN relaxation in our DFT code (221 atoms): 80 s on 16 vCPUs (AMD EPYC).", "r²SCAN single point with a search for lower states in our DFT code, 5 runs (220 to 222 atoms): 106 to 436 s each on 16 vCPUs (AMD EPYC, Intel Xeon).", "sketches of the reaction's routes from a model of springs: 3 s on 2 vCPUs (AMD EPYC).", "searches for saddles and their ends with a learned potential, and not DFT (222 atoms): 80 s on one shared H100.", "r²SCAN single point in our DFT code, 2 runs (222 atoms): 114 to 120 s each on 16 vCPUs (Intel Xeon).", "r²SCAN relaxation of a reaction's end in our DFT code, 5 runs (220 to 222 atoms): 86 to 1,040 s each on 16 vCPUs (AMD EPYC, Intel Xeon, Intel Xeon 6975P-C).", "search of the reaction's routes with the learned potential PET-MAD (222 atoms): 589 s on 16 vCPUs (AMD EPYC).", "r²SCAN elastic band in our DFT code (222 atoms): 1,783 s on 16 vCPUs (Intel Xeon).", "HSE06 relaxation in our DFT code (221 atoms): 338 s on 16 vCPUs (AMD EPYC).", "HSE06 single point with a search for lower states in our DFT code (221 atoms): 36 s on one H200.", "HSE06 relaxation of a reaction's end in our DFT code, 3 runs (220 to 222 atoms): 377 to 557 s each on 16 vCPUs (AMD EPYC, Intel Xeon 6975P-C).", "HSE06 elastic band in our DFT code (222 atoms): 4,006 s on 32 vCPUs (Intel Xeon).", "HSE06 single point with a search for lower states in our DFT code, 4 runs (220 to 222 atoms): 595 to 1,414 s each on 32 vCPUs (AMD EPYC, Intel Xeon).", "HISS single point with a search for lower states in our DFT code, 4 runs (220 to 222 atoms): 592 to 825 s each on 32 vCPUs (AMD EPYC, Intel Xeon).", "HISS single point with a search for lower states in our DFT code (221 atoms): 60 s on one H200.", "RPBE single point with a search for lower states in our DFT code, 5 runs (220 to 222 atoms): 83 to 122 s each on 16 vCPUs (AMD EPYC).", "r²SCAN displacements of hydrogen in our DFT code, 3 runs (222 atoms): 378 to 1,828 s each on 16 vCPUs (Intel Xeon)."]}